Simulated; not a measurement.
{"formula": "RhGa2", "space_group": "Cmcm", "property": "Bader charges", "method": {"name": "r²SCAN, with Bader's analysis of the density", "program": "our DFT code", "known_error": "In our tests on over 100 crystals, our DFT code's and VASP's mean charges of an element differed by 0.01 e in the median, and by about 0.3 e at most, in perchlorates, where our DFT code's match a calculation with all the electrons."}, "notes": ["Sites are numbered by element in the order of the structure's list, and are given only where an element's atoms differ by 0.05 e or more.", "A Bader charge is not an oxidation state: in a salt it's usually smaller, and in an alloy it also counts how the atoms share the space.", "Our own script averages the atoms' charges, and gives any maximum of the density on a bond between two like atoms of a non-metal or metalloid to those atoms.", "Electrons between the atoms, as in an electride, count as an atom's unless the density has a maximum there."], "caution": "The crystal's structure or ground state is in some doubt; see the notes after the results.", "structure": {"cell": {"a": 3.76, "b": 13.197, "c": 10.981}, "sites": [["Rh", "4c", 0, 0.145, 0.25], ["Rh", "8f", 0, 0.3599, 0.1224], ["Ga", "4c", 0, 0.7671, 0.25], ["Ga", "4c", 0, 0.9586, 0.25], ["Ga", "8f", 0, 0.1804, 0.0227], ["Ga", "8f", 0, 0.4437, 0.6044]], "relaxed_in": "r²SCAN", "starting_structure": "a guess, made by putting other elements into another crystal's structure, and relaxing or resizing it with learned potentials"}, "values": {"mean_charges_e": {"Rh": -0.85, "Ga": 0.42}, "charges_of_unlike_sites_e": {"Rh1": -0.92, "Rh2": -0.81, "Ga1": 0.51, "Ga2": 0.4, "Ga3": 0.41, "Ga4": 0.41}, "mean_basin_volumes_Å3": {"Rh": 18.1, "Ga": 13.7}}, "ground_state": {"method": "r²SCAN", "program": "our DFT code", "energy_above_hull_meV_per_atom": 13, "magnetic_order": "none"}, "notes_on_the_results": {"notes": ["The remaining notes are on the crystal's structure and ground state.", "The crystal lies 13 meV per atom above another structure of this formula, one from OQMD in space group Pnma."]}, "run_times": {"this_property": ["Our DFT code, r²SCAN single point with Bader charges (18 atoms, 432 k-points): 35 s on 16 vCPUs (Intel Xeon)."]}}